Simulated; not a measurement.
{"formula": "ZrAuAl", "space_group": "Pnma", "property": "relaxed structure and formation energy", "method": {"name": "r²SCAN", "program": "our DFT code", "known_error": "On alloys and other crystals with few anions or none in our tests, it missed measured formation enthalpies by 0.05 eV per atom and volumes by 1.5% on average. Its competing phases and elements may have used any of our builds. Put on one zero, their energies agreed within 0.13 meV per atom in nine of ten, but about one magnetic run in fifty ended in another state."}, "notes": ["A learned potential took the relaxation's first steps, and DFT finished it. No distortion of lower symmetry was looked for, except any that an order of spins or orbitals brings, so the crystal may be unstable against one.", "The values with spin–orbit coupling rest on a further run, with no atom moved and the spins started along c. All the others leave it out. In our tests on six compounds, our DFT code and VASP differed by 0.01 eV per atom on average in the coupling's effect on the formation energy.", "The hull is built from a list of measured and predicted phases of these elements, in the same method. Most of those were relaxed by a learned potential and then loosely by DFT, which in a few left the potential's cell as it was.", "In our tests the cohesive energies of 22 transition metals missed by 0.4 eV per atom on average, and a compound carries its elements' errors in proportion.", "The states at the Fermi level are averaged over about 0.1 eV.", "The formation energy is relative to ω-Zr (lower in r²SCAN than its usual form), fcc Au and fcc Al."], "caution": "Some of these results are doubtful; see the notes after them.", "values": {"formation_energy_eV_per_atom": -0.689, "energy_above_hull_meV_per_atom": 0, "cohesive_energy_eV_per_atom": 4.92, "band_gap_eV": 0.0, "states_at_fermi_level_per_eV_per_atom": 0.44, "unenhanced_sommerfeld_coefficient_mJ_per_K2_per_mol_of_atoms": 1.04, "density_g_per_cm3": 9.44, "volume_Å3_per_atom": 18.48, "magnetic_order": "ferromagnetic", "kind_of_order_is_decided_in_this_method": true, "net_moment_μB_per_formula_unit": 0.53, "formation_energy_with_spin_orbit_eV_per_atom": -0.729, "band_gap_with_spin_orbit_eV": 0.0, "states_at_fermi_level_with_spin_orbit_per_eV_per_atom": 0.44, "dimensions_of_bonding": 3, "is_polar": false, "nearest_neighbours_Å": {"Au–Al": 2.54, "Zr–Au": 2.95}, "neighbours": {"Zr": "6 Au at 2.95 to 3.29 Å, 6 Al at 3.00 to 3.16 Å and 4 Zr (2 at 3.44 and 2 at 3.78 Å)", "Au": "4 Al (2 at 2.54, 1 at 2.57 and 1 at 2.70 Å) and 6 Zr at 2.95 to 3.29 Å", "Al": "4 Au (2 at 2.54, 1 at 2.57 and 1 at 2.70 Å) and 6 Zr at 3.00 to 3.16 Å"}, "shortest_distances_of_other_pairs_Å": {"Al–Al": 3.59, "Au–Au": 3.82}, "lowest_mixture_of_other_formulas": [{"formula": "Zr2AuAl3", "space_group": "R-3m", "share_of_atoms": 0.667, "formation_energy_eV_per_atom": -0.683, "structure_is_by_analogy": true}, {"formula": "ZrAu2", "space_group": "I4/mmm", "share_of_atoms": 0.333, "formation_energy_eV_per_atom": -0.637, "structure_is_from": "the Materials Project"}], "energy_above_that_mixture_meV_per_atom": -21}, "structure": {"cell": {"a": 6.74, "b": 4.311, "c": 7.631}, "sites": [["Zr", "4c", 0.0057, 0.25, 0.2035], ["Au", "4c", 0.2894, 0.25, 0.9098], ["Al", "4c", 0.1905, 0.25, 0.5846]], "relaxed_in": "r²SCAN", "before_relaxation": {"source": "a calculated one from the Alexandria database", "space_group": "Pnma", "cell": {"a": 6.66, "b": 4.382, "c": 7.701}, "sites": [["Zr", "4c", 0.0053, 0.25, 0.2126], ["Au", "4c", 0.2868, 0.25, 0.9128], ["Al", "4c", 0.201, 0.25, 0.5851]]}}, "notes_on_the_results": {"notes": ["Another structure of this formula, one built by analogy with a form of ZrAuGa, in space group P-6m2, lies 4 meV per atom above the crystal, which counts as a tie, and has nearly the same volume.", "The relaxed crystal is itself among the listed phases, one from Alexandria.", "DFT often gives a metal weak moments that the real one lacks, so this one's may not be real."]}, "run_times": {"relaxation_and_ground_state": ["The learned potential PET-MAD, first guess at the structure, which DFT may not use (12 atoms): 13 s on 4 vCPUs (AMD EPYC).", "Our DFT code, r²SCAN single point, 2 runs (12 atoms): 15 s (54 k-points, spin-polarised) and 15 s (224 k-points, light settings) on 4 vCPUs (AMD EPYC).", "Our DFT code, r²SCAN single point, 13 runs (spin-polarised): from 11 s (12 atoms, 224 k-points, light settings) to 70 s (24 atoms, 5×5×5 k-mesh, light settings) on 16 vCPUs (AMD EPYC), summing to 5.7 min.", "Our DFT code, r²SCAN relaxation, 7 runs (spin-polarised): from 23 s (12 atoms, 168 k-points, 6 steps) to 99 s (24 atoms, 90 k-points, 5 steps) on 16 vCPUs (AMD EPYC), summing to 6.7 min.", "Our DFT code, r²SCAN single point with band energies (12 atoms, 384 k-points, bands at 198 k-points, spin-polarised): 36 s on 16 vCPUs (AMD EPYC).", "Our DFT code, r²SCAN single point with density of states (12 atoms, 108 k-points, 864-point k-mesh for the density of states, spin-polarised): 14 s on 16 vCPUs (AMD EPYC).", "Our DFT code, r²SCAN+SOC single point with density of states (12 atoms, 108 k-points, 864-point k-mesh for the density of states): 59 s on 16 vCPUs (AMD EPYC).", "Together these used 3.8 vCPU-hours."]}}